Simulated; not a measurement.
{"formula": "Mn3Al10", "space_group": "P6_3/mmc", "property": "magnetic ground state among collinear orders", "method": {"name": "r²SCAN", "program": "dft", "known_error": "On metals of V to Ni other than oxides and halides in our tests, it told rightly whether a magnet has a net moment or is an antiferromagnet in 82 of 96, made strong magnets' net moments 14% too large on average, and gave moments to 13 of 22 that have no magnetic order."}, "notes": ["The moments are spins alone, and a site's is that within a sphere whose radius is about 0.4 of its atom's shortest bond.", "A label such as Al2 counts that element's sites, in the structure's order.", "r²SCAN can give a metal moments that are too large, or that the real one lacks, and can choose the wrong order."], "caution": "Some of these results are doubtful; see the notes after them.", "values": {"magnetic_order": "antiferromagnetic", "kind_of_order_is_decided_in_this_method": true, "net_moment_μB_per_formula_unit": 0.0, "site_moments_μB": {"Mn": [2.35, -2.35], "Al2": [0.04, -0.04]}, "list_of_orders": [{"order": "spins opposed in none of the Mn–Mn pairs at 2.67 Å, all at 4.21 Å and 2/3 at 4.84 Å", "energy_meV_per_magnetic_atom": -25}, {"order": "the ground state's order (spins opposed in none of the Mn–Mn pairs at 2.67 Å, all at 4.21 Å and none at 4.84 Å)", "energy_meV_per_magnetic_atom": -24}, {"order": "spins opposed in none of the Mn–Mn pairs at 2.67 Å, half at 4.21 Å and none at 4.84 Å", "energy_meV_per_magnetic_atom": -8.6}, {"order": "parallel spins", "energy_meV_per_magnetic_atom": 0}]}, "structure": {"cell": {"a": 7.517, "c": 7.863}, "sites": [["Mn", "6h", 0.1173, 0.2346, 0.25], ["Al", "2a", 0, 0, 0], ["Al", "6h", 0.4574, 0.9148, 0.25], ["Al", "12k", 0.2041, 0.4082, 0.5632]], "relaxed_in": "r²SCAN", "starting_structure": "a calculated one from the Materials Project"}, "ground_state": {"method": "r²SCAN", "program": "dft", "energy_above_hull_meV_per_atom": 0}, "notes_on_the_results": {"notes": ["By their coarse meshes of k-points, the list's energies can be several meV off.", "Spins are parallel out to 2.65 Å, and opposed in all of the Mn–Mn pairs at 4.22 Å and in none at 4.87 Å. The spins form alternating (001) layers, 3.9 Å apart.", "This is the lowest state found from 19 collinear starts. The list's distances and energies, per Mn, are from rougher runs with fewer k-points, on the structure relaxed from parallel spins. With the two compared states relaxed and with the full k-points, this state lies 35 meV per Mn below parallel spins. The order that is lowest in the list has no final run to set against this one, so the pattern of the opposed spins is in doubt. The list leaves out further states, from +1.8 up."]}}